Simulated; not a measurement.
{"formula": "CuSbSe", "space_group": "P2_13", "property": "optical response and colour of a metal", "method": {"name": "r²SCAN", "program": "dft", "known_error": "In our tests on 21 metals, its reflectance near 633 nm missed the measured one by 4 percentage points in the median, but by 19 to 28 in copper, TiN and AuAl₂, and in an earlier test by 38 in VN."}, "notes": ["The spectrum is that of independent particles, without local fields or spin–orbit coupling. The free electrons' damping isn't calculated, but taken as 0.1 eV. The transitions between bands are smeared by 0.1 eV, and their lifetimes, which would smooth peaks and dips, are left out.", "A reflectance is a flat surface's at normal incidence, and the colour is that of its mirror reflection in daylight. They and ε are means over polarisations. The film is free-standing and has that mean ε, and the sunlight is AM1.5G. The sphere is far smaller than the wavelength, and a value for a range is a mean over photon energy. The dip is the lowest clear local minimum from 390 to 750 nm, and its place is only rough.", "r²SCAN puts the filled d bands of Cu too high, so any transitions from them begin too low, in a true metal by some tenths of an eV.", "The lowest plasmon is taken as the first energy at which ε₁ rises through zero with an ε₂ under 2, or under 5 if that zero is sharp. The strongest peak of energy loss can lie far higher. Over 8 eV ε₁ often grazes zero, so the plasmon can be many eV wide, and another zero could have counted. Its energy hasn't been tested against measurement."], "caution": "The crystal's structure or ground state is in some doubt; see the notes after the results.", "values": {"unscreened_plasma_energy_of_free_electrons_eV": 2.62, "lowest_plasmon_eV": 17.75, "interband_onset_eV": null, "reflectance_percent": {"450 nm": 57, "550 nm": 49, "633 nm": 51, "650 nm": 53}, "permittivity_at_633_nm": {"ε1": -0.41, "ε2": 17}, "dip_in_reflectance": {"wavelength_nm": 560, "reflectance_percent": 48}, "interband_ε2": {"0.5 eV": 78, "0.75 eV": 42, "1 eV": 40, "1.25 eV": 34, "1.5 eV": 28, "2 eV": 17, "3 eV": 13, "5 eV": 6.6}, "plasmonic_quality_−ε1/ε2_at_633_nm": 0.02, "colour_CIELAB": {"L*": 76, "a*": 3, "b*": -6, "C*": 7}, "sunlight_absorbed_by_an_opaque_piece_percent": 42, "daylight_through_a_10_nm_film_percent": 25, "absorption_of_a_small_sphere_in_water_um2_per_um3": {"400 to 700 nm": 15, "700 to 1350 nm": 4.9}, "mean_interband_ε2_from_800_to_2500_nm": 42}, "structure": {"cell": {"a": 6.304}, "sites": [["Cu", "4a", 0.2599, 0.2599, 0.2599], ["Sb", "4a", 0.6267, 0.6267, 0.6267], ["Se", "4a", 0.8686, 0.8686, 0.8686]], "relaxed_in": "r²SCAN", "starting_structure": "a calculated one from the Alexandria database"}, "ground_state": {"method": "r²SCAN", "program": "dft", "energy_above_hull_meV_per_atom": 85, "magnetic_order": "none"}, "notes_on_the_results": {"notes": ["The mean ε₁ first rises through zero at 0.81 eV, but with an ε₂ of 43 that is too damped to count as a plasmon. The lowest zero that is sharp, or has little loss, is the plasmon at 17.75 eV.", "Up to 8 eV, the mean ε₂ of the transitions between bands has local peaks of 20 at 2.6 eV and 9.2 at 4.6 eV. It is already over 1 at 0.3 eV, the lowest energy that is looked at, so no onset is given. A clear window, in which it stays under 1 just above the plasmon, is looked for only where the plasmon lies under 5 eV.", "Between 0.5 and 5 eV, a small sphere of it in water absorbs with its most prominent peak at 4.00 eV, where its cross-section for each volume is 62 μm² per μm³ and ε is −2.1 + 6.7i. The sphere's plasmon needs ε₁ near −3.5 and a small ε₂.", "The remaining notes are on the crystal's structure and ground state.", "Another structure of this formula, one built by analogy with a form of CuAsSe, in space group Pnma, lies 85 meV per atom below the crystal."]}, "run_times": {"this_property": ["r²SCAN single point with independent-particle optics (12 atoms, 250 k-points, 174 bands, k·p interpolation between the k-points): 2.5 min on 4 vCPUs (Intel Xeon)."]}}